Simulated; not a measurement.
{"formula": "Y7C2NI12", "space_group": "P-1", "property": "refractive index and optical absorption", "method": {"name": "r²SCAN+rVV10 by independent particles, moved to HSE06's gap, without excitons, local fields, phonons or spin–orbit coupling", "program": "dft", "known_error": "In our tests on 54 crystals with direct gaps over 1.2 eV, it missed the refractive index measured below the gap by 3% on average, while Abbe numbers were about a quarter too high, and absorption near the edge was often only half the measured."}, "notes": ["Local fields, which are strong in a molecule or a molecular ion, would lower the index most along its bonds, and can halve the birefringence. If p, d or f levels of I form a band edge, spin–orbit coupling mixes them, which can brighten a weak or forbidden transition, though not one that parity forbids.", "The onsets share the error of HSE06's gap. In our tests on 150 semiconductors to which it gave 1 to 4 eV, HSE06 missed the measured gap by 0.3 eV on average, and was up to about 1 eV too narrow in ionic ones.", "Coordinates of k are in the reciprocal axes of the conventional cell.", "The remaining notes are on the crystal's structure and ground state.", "The gap of a halide in r²SCAN+rVV10 is typically 25 to 35% too narrow, by our tests."], "caution": "Some of these results are doubtful; see the notes after them.", "structure": {"cell": {"a": 9.733, "b": 10.329, "c": 16.775, "alpha": 101.3, "beta": 92.84, "gamma": 112.81}, "sites": [["Y", "2i", 0.0188, 0.43, 0.1793], ["Y", "2i", 0.0492, 0.25, 0.6906], ["Y", "2i", 0.1432, 0.4516, 0.9802], ["Y", "2i", 0.1617, 0.5415, 0.3874], ["Y", "2i", 0.2198, 0.761, 0.1495], ["Y", "2i", 0.3702, 0.8876, 0.357], ["Y", "2i", 0.439, 0.568, 0.2358], ["C", "2i", 0.1365, 0.6808, 0.2843], ["C", "2i", 0.2566, 0.6384, 0.2662], ["N", "2i", 0.0593, 0.5487, 0.0842], ["I", "2i", 0.0449, 0.139, 0.8509], ["I", "2i", 0.0655, 0.7549, 0.6963], ["I", "2i", 0.112, 0.3993, 0.5489], ["I", "2i", 0.1602, 0.0322, 0.4136], ["I", "2i", 0.2064, 0.8255, 0.9692], ["I", "2i", 0.2296, 0.2862, 0.109], ["I", "2i", 0.2913, 0.5344, 0.8123], ["I", "2i", 0.3222, 0.1498, 0.662], ["I", "2i", 0.3756, 0.8016, 0.5208], ["I", "2i", 0.4093, 0.4267, 0.376], ["I", "2i", 0.4553, 0.0636, 0.2307], ["I", "2i", 0.4767, 0.6825, 0.0745]], "relaxed_in": "r²SCAN+rVV10", "starting_structure": "a measured one from the Crystallography Open Database"}, "values": {"refractive_index_at_long_wavelengths": 2.27, "electronic_permittivity": 5.16, "refractive_index_at_589_nm": 2.45, "refractive_index_at_589_nm_by_polarisation": {"at 40° from b": 2.39, "at 32° from c": 2.42, "at 20° from a": 2.53}, "birefringence_at_long_wavelengths": 0.076, "birefringence_at_589_nm": 0.138, "abbe_number": null, "onset_of_direct_absorption_at_1_per_μm_eV": 2.85, "onset_above_band_gap_eV": 1.17, "onset_of_direct_absorption_at_10_per_μm_eV": 2.95, "direct_absorption_at_589_nm_per_μm": 0.065, "efficiency_of_an_ideal_solar_cell_0.5_μm_thick_by_direct_absorption_percent": 4.8}, "ground_state": {"method": "r²SCAN+rVV10", "program": "dft", "energy_above_hull_meV_per_atom": 0, "magnetic_order": "none"}, "notes_on_the_results": {"notes": ["Every transition is moved up by 0.46 eV, which makes the least direct gap 1.70 eV, as in HSE06. That is also its band gap, to within 0.02 eV.", "The transition across r²SCAN+rVV10's least direct gap, at the zone-boundary point k = (0.5, 0, −0.5), is forbidden or nearly so: its Kane energy 2|p|²/m is under 0.01 eV. The first transition at that point whose mean Kane energy is 1 eV or more lies 1.28 eV higher.", "Direct absorption that is under 1 per μm, but can still matter in a thick piece, begins at the least direct gap of 1.70 eV.", "The polarisations' onsets lie close together: their spread, from where one reaches 1 per μm to where all do, is 0.06 eV.", "Up to 9 eV, the mean ε₂, smoothed by 0.1 eV, has peaks of 5.2 at 3.5 eV and 6.1 at 7.6 eV.", "Light of 589 nm lies above the direct gap, so the index there is the real part of a complex one, which we haven't tested and which can change fast with the wavelength. The mean index rises by 0.2020 from 656 to 486 nm, for an Abbe number of 7.2, which doesn't count, since the crystal absorbs at or near those wavelengths.", "Sunlight (AM1.5G) offers 23.1 mA/cm² above the band gap of 1.68 eV, of which a film 500 nm thick on a mirror, with no reflection at its front, absorbs 3.9. With only the radiative loss of a perfect absorber with that gap, a film's efficiency would be 4.8%."]}, "run_times": {"this_property": ["HSE06 single point with band energies (44 atoms, 4 k-points, bands at 6 k-points): 2.4 min on 32 vCPUs (Intel Xeon).", "r²SCAN+rVV10 single point with independent-particle optics (44 atoms, 18 k-points, 620 bands, k·p interpolation between the k-points): 11 min on 16 vCPUs (Intel Xeon).", "r²SCAN+rVV10 single point with independent-particle optics (44 atoms, 18 k-points, 1 k-point for the optics, 142 empty bands): 89 s on 16 vCPUs (AMD EPYC).", "Together these used 4.6 vCPU-hours."]}}